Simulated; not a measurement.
{"formula": "C32H26Mn2N4O10", "space_group": "P-1", "property": "band gap", "method": {"name": "HSE06, without phonons or spin–orbit coupling", "program": "dft", "known_error": "In our tests on eight chalcogenides of divalent manganese, HSE06 missed the measured gap by 0.3 eV on average, and was about 1 eV too narrow in the one oxide."}, "notes": ["The least direct gap is taken within one spin.", "Excitations within a partly filled d shell can absorb light far below this gap.", "Coordinates of k are in the reciprocal axes of the conventional cell.", "The remaining notes are on the crystal's structure and ground state.", "r²SCAN+rVV10 can choose the wrong magnetic order, or give one to a crystal that really has none."], "caution": "The crystal's structure or ground state is in some doubt; see the notes after the results.", "structure": {"cell": {"a": 7.488, "b": 9.703, "c": 10.762, "alpha": 84.64, "beta": 71.93, "gamma": 68.71}, "sites": [["N", "2i", 0.0009, 0.3173, 0.4101], ["N", "2i", 0.1868, 0.441, 0.7094], ["H", "2i", 0.0845, 0.8673, 0.079], ["H", "2i", 0.0972, 0.0699, 0.6439], ["H", "2i", 0.1929, 0.7286, 0.2158], ["H", "2i", 0.1489, 0.5824, 0.0273], ["H", "2i", 0.2154, 0.1124, 0.401], ["H", "2i", 0.2196, 0.3245, 0.8755], ["H", "2i", 0.299, 0.0288, 0.9901], ["H", "2i", 0.3022, 0.9923, 0.8323], ["H", "2i", 0.3416, 0.4348, 0.0326], ["H", "2i", 0.3446, 0.8761, 0.4865], ["H", "2i", 0.3721, 0.7412, 0.6906], ["H", "2i", 0.4566, 0.4812, 0.1994], ["H", "2i", 0.5241, 0.1165, 0.7578], ["Mn", "2i", 0.0728, 0.3519, 0.2001], ["C", "2i", 0.0251, 0.173, 0.6015], ["C", "2i", 0.0576, 0.8348, 0.8932], ["C", "2i", 0.0881, 0.9255, 0.9872], ["C", "2i", 0.0893, 0.1952, 0.4668], ["C", "2i", 0.1353, 0.7169, 0.3205], ["C", "2i", 0.1582, 0.5745, 0.5144], ["C", "2i", 0.2316, 0.586, 0.3777], ["C", "2i", 0.2573, 0.4461, 0.578], ["C", "2i", 0.2806, 0.3247, 0.7699], ["C", "2i", 0.2894, 0.9475, 0.9303], ["C", "2i", 0.4025, 0.4692, 0.3041], ["C", "2i", 0.4261, 0.3326, 0.5022], ["C", "2i", 0.4503, 0.2071, 0.7031], ["C", "2i", 0.4712, 0.8084, 0.925], ["C", "2i", 0.4957, 0.3468, 0.3642], ["C", "2i", 0.4778, 0.7891, 0.4309], ["O", "2i", 0.0328, 0.712, 0.9341], ["O", "2i", 0.0505, 0.881, 0.7827], ["O", "2i", 0.1995, 0.4955, 0.0782], ["O", "2i", 0.3627, 0.1907, 0.1545], ["O", "2i", 0.4479, 0.7049, 0.9994]], "relaxed_in": "r²SCAN+rVV10", "starting_structure": "a measured one from the Crystallography Open Database"}, "values": {"band_gap_eV": 2.57, "gap_type": "between opposite spins", "valence_top_at": "zone-boundary point k = (0, 0.5, −0.5)", "conduction_bottom_at": "zone-boundary point k = (0, 0.5, 0)", "least_direct_gap_eV": 2.64, "least_direct_gap_at": "zone-boundary point k = (0, 0.5, −0.5)"}, "ground_state": {"method": "r²SCAN+rVV10", "program": "dft", "energy_above_hull_meV_per_atom": 163, "band_gap_eV": 1.05, "magnetic_order": "ferromagnetic", "kind_of_order_is_decided_in_this_method": false}, "notes_on_the_results": {"notes": ["The valence top is in the majority spin, and the conduction bottom in the other.", "The remaining notes are on the crystal's structure and ground state.", "The magnetic order is undecided, since the lowest states are too close to rank with confidence.", "The gap depends on the order: in r²SCAN+rVV10 and on the same k-points, another state, with opposed spins and no net moment, has a gap that is 0.09 eV wider."]}, "run_times": {"this_property": ["HSE06 single point with band energies (74 atoms, 12 k-points, bands at 6 k-points, spin-polarised): 63 s on 32 vCPUs (AMD EPYC)."]}}